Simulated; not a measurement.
{"formula": "Ti13Ni2", "space_group": "P-1", "property": "Bader charges", "method": {"name": "r²SCAN, with Bader's analysis of the density", "program": "our DFT code", "known_error": "In our tests on over 100 crystals, our DFT code's and VASP's mean charges of an element differed by 0.01 e in the median, and by about 0.3 e at most, in perchlorates, where our DFT code's match a calculation with all the electrons."}, "notes": ["Sites are numbered by element in the order of the structure's list, and are given only where an element's atoms differ by 0.05 e or more.", "A Bader charge is not an oxidation state: in a salt it's usually smaller, and in an alloy it also counts how the atoms share the space.", "Our own script averages the atoms' charges, and gives any maximum of the density on a bond between two like atoms of a non-metal or metalloid to those atoms.", "Electrons between the atoms, as in an electride, count as an atom's unless the density has a maximum there."], "values": {"mean_charges_e": {"Ti": 0.32, "Ni": -2.09}, "charges_of_unlike_sites_e": {"Ti1": 0.56, "Ti2": 0.44, "Ti3": -0.02, "Ti4": 0.61, "Ti5": -0.13, "Ti6": 0.36, "Ti7": 0.54}, "mean_basin_volumes_Å3": {"Ti": 15.4, "Ni": 21.5}}, "structure": {"cell": {"a": 5.367, "b": 7.06, "c": 7.112, "alpha": 66.04, "beta": 80.47, "gamma": 83.85}, "sites": [["Ti", "1a", 0, 0, 0], ["Ti", "2i", 0.1119, 0.4738, 0.7173], ["Ti", "2i", 0.1921, 0.2404, 0.1502], ["Ti", "2i", 0.2543, 0.945, 0.5897], ["Ti", "2i", 0.3002, 0.6564, 0.9757], ["Ti", "2i", 0.4029, 0.3941, 0.3899], ["Ti", "2i", 0.5026, 0.1415, 0.7906], ["Ni", "2i", 0.0586, 0.7846, 0.3827]], "relaxed_in": "r²SCAN", "starting_structure": "a calculated one from the Alexandria database"}, "ground_state": {"method": "r²SCAN", "program": "our DFT code", "energy_above_hull_meV_per_atom": 41, "magnetic_order": "none"}, "run_times": {"this_property": ["Our DFT code, r²SCAN single point with Bader charges (15 atoms, 378 k-points): 57 s on 16 vCPUs (AMD EPYC)."]}}